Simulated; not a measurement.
{"formula": "Sc6Au2ON", "space_group": "Fm-3m", "property": "electric field gradients and quadrupole couplings", "method": {"name": "r²SCAN", "program": "dft", "known_error": "In our tests on 74 crystals, 83 quadrupole couplings of various elements lay typically 10% from the measured ones, and within 25% four times in five, though small ones can be far off."}, "notes": ["The gradients are for atoms at rest. Vzz is the tensor's principal value of largest size. A coupling is the size of eQVzz/h, for the isotope's tabulated quadrupole moment Q (Stone, IAEA, INDC(NDS)-0833, 2021).", "Spin–orbit coupling is left out, which can move the gradients at and beside Au. In our tests it moved some heavy elements' by next to nothing, and Bi's in Bi₂Se₃ by over half."], "values": {"sites": {"Sc": {"Vzz_1e21_V_per_m2": -3.25, "asymmetry": 0.0, "Vzz_axis": "along ⟨100⟩ (along its bonds to N and O)", "isotope": "45Sc", "quadrupole_coupling_size_MHz": 17.3, "highest_NQR_line_MHz": 3.7}, "Au": {"Vzz_1e21_V_per_m2": 0.0}, "O": {"Vzz_1e21_V_per_m2": 0.0}, "N": {"Vzz_1e21_V_per_m2": 0.0}}}, "structure": {"cell": {"a": 8.735}, "sites": [["Sc", "24e", 0.2521, 0, 0], ["Au", "8c", 0.25, 0.25, 0.25], ["O", "4a", 0, 0, 0], ["N", "4b", 0.5, 0.5, 0.5]], "relaxed_in": "r²SCAN", "starting_structure": "a calculated one from the Alexandria database"}, "ground_state": {"method": "r²SCAN", "program": "dft", "energy_above_hull_meV_per_atom": 32, "magnetic_order": "none"}, "notes_on_the_results": {"notes": ["Among the atoms of Sc, Vzz lies along 3 different directions."]}, "run_times": {"this_property": ["r²SCAN single point with electric field gradients, 2 runs (10 atoms): 15 s (11×11×11 k-mesh) and 21 s (13×13×13 k-mesh) on 4 vCPUs (AMD EPYC)."]}}